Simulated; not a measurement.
{"formula": "Sc2VB6", "space_group": "P6/mmm", "property": "optical response and colour of a metal", "method": {"name": "r²SCAN", "program": "dft", "known_error": "In our tests on 21 metals, its reflectance near 633 nm missed the measured one by 4 percentage points in the median, but by 19 to 28 in copper, TiN and AuAl₂, and in an earlier test by 38 in VN."}, "notes": ["The spectrum is that of independent particles, without local fields or spin–orbit coupling. The free electrons' damping isn't calculated, but taken as 0.1 eV. The transitions between bands are smeared by 0.1 eV, and their lifetimes, which would smooth peaks and dips, are left out.", "A reflectance is a flat surface's at normal incidence, and the colour is that of its mirror reflection in daylight. They and ε are means over polarisations. The film is free-standing and has that mean ε, and the sunlight is AM1.5G. The sphere is far smaller than the wavelength, and a value for a range is a mean over photon energy.", "These are the figures of the magnetic order that is given, and can change much with that order. The plasma energy and colour can be far off if the moments are false.", "The lowest plasmon is taken as the first energy at which ε₁ rises through zero with an ε₂ under 2, or under 5 if that zero is sharp. The strongest peak of energy loss can lie far higher. Over 8 eV ε₁ often grazes zero, so the plasmon can be many eV wide, and another zero could have counted. Its energy hasn't been tested against measurement."], "caution": "The crystal's structure or ground state is in some doubt; see the notes after the results.", "values": {"unscreened_plasma_energy_of_free_electrons_eV": 3.7, "least_unscreened_plasma_energy_over_polarisations_eV": 3.34, "polarisation_of_plasmon_and_onset": "across c", "lowest_plasmon_eV": 21.53, "interband_onset_eV": null, "reflectance_percent": {"450 nm": 44, "550 nm": 48, "633 nm": 49, "650 nm": 49}, "permittivity_at_633_nm": {"ε1": 4.7, "ε2": 19}, "interband_ε2": {"0.5 eV": 15, "0.75 eV": 12, "1 eV": 20, "1.25 eV": 22, "1.5 eV": 22, "2 eV": 18, "3 eV": 10, "5 eV": 8.1}, "colour_CIELAB": {"L*": 75, "a*": -1, "b*": 4, "C*": 5}, "sunlight_absorbed_by_an_opaque_piece_percent": 50, "daylight_through_a_10_nm_film_percent": 26, "width_of_hyperbolic_range_eV": 0.0, "absorption_of_a_small_sphere_in_water_um2_per_um3": {"400 to 700 nm": 16, "700 to 1350 nm": 5.3}, "mean_interband_ε2_from_800_to_2500_nm": 18}, "structure": {"cell": {"a": 5.326, "c": 3.382}, "sites": [["Sc", "2c", "1/3", "2/3", 0], ["V", "1a", 0, 0, 0], ["B", "6k", 0.3268, 0, 0.5]], "relaxed_in": "r²SCAN", "starting_structure": "a calculated one from the Alexandria database"}, "ground_state": {"method": "r²SCAN", "program": "dft", "energy_above_hull_meV_per_atom": 12, "magnetic_order": "antiferromagnetic"}, "notes_on_the_results": {"notes": ["The free electrons' plasma energy is 3.70 eV (3.9 across c and 3.3 along c). The plasmon is given for light polarised across c, where the crystal conducts best. That polarisation's ε₁ first rises through zero at 0.78 eV, but with an ε₂ of 16 that is too damped to count as a plasmon. The lowest zero that is sharp, or has little loss, is the plasmon at 21.53 eV.", "Up to 8 eV, the mean ε₂ of the transitions between bands has a local peak of 23 at 1.4 eV. For light polarised across c, the ε₂ of the transitions between bands is already over 1 at 0.3 eV, the lowest energy that is looked at, so no onset is given. A clear window, in which it stays under 1 just above the plasmon, is looked for only where the plasmon lies under 5 eV.", "At 633 nm, depending on the polarisation, it reflects 51% across c and 44% along c, a contrast of 8 points by the unrounded values.", "The absorption of a small sphere of it in water has no strong, clear peak between 0.5 and 5 eV, but rises to 43 μm² per μm³ by 5 eV. The sphere's plasmon needs ε₁ near −3.5 and a small ε₂.", "From 4.76 eV to 6.62 eV, ε₁ is negative for one polarisation and positive for another, and that is the widest of several such stretches. But to count as hyperbolic it has to be larger in size than ε₂ in both, and no such range is 0.05 eV wide. Within that stretch it comes nearest at 5.04 eV, where ε is 3.1 + 6.2i across c and −3.7 + 11i along c.", "The remaining notes are on the crystal's structure and ground state.", "Only some starts reach its moments, and DFT often gives such a metal moments that the real one lacks, so this one's may not be real."]}, "run_times": {"this_property": ["r²SCAN single point with independent-particle optics (18 atoms, 800 k-points, 88 empty bands, k·p interpolation between the k-points, spin-polarised): 18 min on 16 vCPUs (AMD EPYC)."]}}